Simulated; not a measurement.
{"formula": "Ti6Pd5Pt", "space_group": "Immm", "property": "altermagnetism and spin splitting", "method": {"name": "r²SCAN", "program": "dft", "known_error": "Its classing of a given order agreed with a second analysis for all 137 antiferromagnets in our tests, so it is as sure as the calculated order and structure."}, "notes": ["In the calculated order, spins are parallel out to 2.84 Å, and opposed in all of the Ti1–Ti1 pairs at 3.80 Å and in all of the Ti2–Ti2 pairs at 3.83 Å. An element's sites are numbered as they come in the structure. The real crystal's pattern can be another.", "The values leave out spin–orbit coupling.", "The remaining notes are on the crystal's structure and ground state.", "r²SCAN can give a metal moments that are too large, or that the real one lacks, and can choose the wrong order."], "structure": {"cell": {"a": 4.007, "b": 7.686, "c": 12.022}, "sites": [["Ti", "4g", 0, 0.2528, 0], ["Ti", "8l", 0, 0.2489, 0.3339], ["Pd", "2b", 0, 0.5, 0.5], ["Pd", "4i", 0, 0, 0.1659], ["Pd", "4j", 0.5, 0, 0.3318], ["Pt", "2c", 0.5, 0.5, 0]], "relaxed_in": "r²SCAN", "starting_structure": "a calculated one from the Alexandria database"}, "values": {"is_altermagnet": false, "largest_spin_moment_within_a_sphere_μB": 0.64, "best_other_order_less_best_altermagnet_meV_per_magnetic_atom": -19}, "ground_state": {"method": "r²SCAN", "program": "dft", "energy_above_hull_meV_per_atom": 26, "magnetic_order": "antiferromagnetic"}, "notes_on_the_results": {"notes": ["It isn't an altermagnet, since a translation takes one spin's atoms to the other's, which makes the two spins' bands the same at every k-point. Of the orders that were searched, the best altermagnet lies 19 meV per Ti higher. That compares the best order of each sort on the structure and k-points of the search's rougher runs, and so leaves out what each gains by relaxing."]}}